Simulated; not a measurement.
{"formula": "Ba2YTaO6", "space_group": "Fm-3m", "property": "relaxed structure and ground state", "method": {"name": "HSEsol", "program": "dft", "in_general": "The crystal is relaxed with density functional theory in a plane-wave PAW code, using HSEsol, a hybrid of PBEsol with a quarter of exact exchange at short range, with spin. DFT starts from a learned potential's guess (PET-MAD or PET-OMat) where that lies near the starting structure, and from the starting structure too where the guess goes far. A few collinear magnetic orders are tried wherever a moment survives, and the relaxation keeps the starting symmetry unless such an order lowers it. All this is at 0 K, for perfectly ordered crystals, without zero-point energy, spin–orbit coupling, a Hubbard U or long-range dispersion forces. Here r²SCAN relaxes each crystal first and searches its magnetic orders. HSEsol then relaxes it again on a coarser k-mesh, and its energy is corrected to the usual mesh by the change that r²SCAN shows between the two. In HSE06, where we tested it, that leaves an error of about 2 meV per atom in an insulator, and up to 20 in a metal. Where both functionals give a crystal no moments and a gap of over 0.15 eV, and r²SCAN shows that the coarser mesh displaces its structure, that is corrected in the same way.", "caveats": ["HSEsol keeps HSE06's screening length, which HSE06's authors chose partly by its agreement with 13 solids' measured band gaps, and this crystal may have been among them."]}, "values": {"volume_Å3_per_atom": 14.7, "density_g_per_cm3": 7.24, "formation_energy_eV_per_atom": -3.382, "band_gap_eV": 4.97, "least_direct_gap_eV": 4.97, "magnetic_order": "none"}, "structure": {"cell": {"a": 8.378}, "sites": [["Ba", "8c", 0.25, 0.25, 0.25], ["Y", "4a", 0, 0, 0], ["Ta", "4b", 0.5, 0.5, 0.5], ["O", "24e", 0.264, 0, 0]], "relaxed_in": "HSEsol", "starting_structure": "a calculated one from the Materials Project", "before_relaxation": {"space_group": "Fm-3m", "cell": {"a": 8.545}, "sites": [["Ba", "8c", 0.25, 0.25, 0.25], ["Y", "4a", 0, 0, 0], ["Ta", "4b", 0.5, 0.5, 0.5], ["O", "24e", 0.2644, 0, 0]]}}, "notes_on_the_results": {"notes": ["Relaxed Ba₂YTaO₆: space group Fm-3m, 10 atoms in the primitive cell, 14.70 Å³ per atom, 7.24 g/cm³", "Neighbours: Ba has 12 O at 2.96 Å [BaO₁₂ cuboctahedron]. Y has 6 O at 2.21 Å [YO₆ octahedron]. Ta has 6 O at 1.98 Å [TaO₆ octahedron]. O has 1 Ta at 1.98 Å, 1 Y at 2.21 Å and 4 Ba at 2.96 Å. The shortest Ba–Y distance is 3.63 Å and Ba–Ta 3.63 Å.", "Formation energy: −3.382 eV per atom, from bcc Ba (space group Im-3m), hcp Y (space group P6_3/mmc, ferromagnetic in the lowest state that our search found in HSEsol, unlike the real metal), bcc Ta (space group Im-3m) and O₂ molecules.", "Magnetism: no moments.", "r²SCAN had relaxed the crystal to 15.13 Å³ per atom.", "Band gap (HSEsol): 4.97 eV, direct, at Γ. On this structure r²SCAN's gap is 4.08 eV, and direct."]}, "run_times": {"this_calculation": ["The learned potential PET-MAD, first guess at the structure, which DFT may not use (10 atoms): 11 s on 4 vCPUs (Intel Xeon).", "r²SCAN single point, 4 runs (10 atoms): from 4 s to 11 s (both of those: 7×7×7 k-mesh) on 4 vCPUs, summing to 25 s.", "r²SCAN relaxation (10 atoms, 4×4×4 k-mesh, 4 steps): 11 s on 4 vCPUs (Intel Xeon).", "HSEsol relaxation (10 atoms, 3×3×3 k-mesh, 5 steps): 65 s on 16 vCPUs (AMD EPYC).", "r²SCAN single point with band energies, 2 runs (10 atoms, 4×4×4 k-mesh): 3 s (bands at 2 k-points) and 5 s (bands at 32 k-points) on 4 vCPUs (AMD EPYC).", "HSEsol single point (10 atoms, 4×4×4 k-mesh): 9 s on 16 vCPUs (AMD EPYC).", "Together these used 23 vCPU-minutes."]}}